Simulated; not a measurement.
{"formula": "Ba3PtSn3", "space_group": "C2/m", "property": "electric field gradients and quadrupole couplings", "method": {"name": "r²SCAN", "program": "dft", "known_error": "These runs use's own PAW data, which differ from the ground state's."}, "notes": ["The gradients are for atoms at rest. Vzz is the tensor's principal value of largest size. A coupling is the size of eQVzz/h, for the isotope's tabulated quadrupole moment Q (Stone, IAEA, INDC(NDS)-0833, 2021). A site's number counts its element's sites in the structure's order.", "Spin–orbit coupling is left out, which can move the gradients at and beside Pt and Sn. In our tests it moved some heavy elements' by next to nothing, and Bi's in Bi₂Se₃ by over half.", "We haven't compared a gradient at Pt with measurement, so the known error doesn't cover it."], "caution": "Some of these results are doubtful; see the notes after them.", "values": {"sites": {"Ba1": {"Vzz_1e21_V_per_m2": 8.02, "asymmetry": 0.42, "isotope": "137Ba", "quadrupole_coupling_size_MHz": 45.8, "highest_NQR_line_MHz": 23.6}, "Ba2": {"Vzz_1e21_V_per_m2": -2.67, "asymmetry": 0.64, "isotope": "137Ba", "quadrupole_coupling_size_MHz": 15.2, "highest_NQR_line_MHz": 8.12}, "Ba3": {"Vzz_1e21_V_per_m2": 3.37, "asymmetry": 0.99, "isotope": "137Ba", "quadrupole_coupling_size_MHz": 19.2, "highest_NQR_line_MHz": 11.1}, "Pt": {"Vzz_1e21_V_per_m2": 19.7, "asymmetry": 0.55, "Vzz_axis": "at 55° to its shortest bond (to Sn)"}, "Sn1": {"Vzz_1e21_V_per_m2": -10.3, "asymmetry": 0.55}, "Sn2": {"Vzz_1e21_V_per_m2": -17.7, "asymmetry": 0.98}, "Sn3": {"Vzz_1e21_V_per_m2": 17.8, "asymmetry": 0.32}}}, "structure": {"cell": {"a": 12.485, "b": 4.934, "c": 16.534, "beta": 108.25}, "sites": [["Ba", "4i", 0.0086, 0, 0.387], ["Ba", "4i", 0.1049, 0, 0.9197], ["Ba", "4i", 0.2388, 0, 0.2347], ["Pt", "4i", 0.2803, 0, 0.6132], ["Sn", "4i", 0.3077, 0, 0.4572], ["Sn", "4i", 0.3979, 0, 0.923], ["Sn", "4i", 0.4595, 0, 0.7613]], "relaxed_in": "r²SCAN", "starting_structure": "a calculated one from the Alexandria database"}, "ground_state": {"method": "r²SCAN", "program": "dft", "energy_above_hull_meV_per_atom": 79, "magnetic_order": "none"}, "notes_on_the_results": {"notes": ["By Löwdin's projections in the DFT code, Pt's d orbitals hold 9.10 electrons, and dxy + dx²−y² − (dxz + dyz)/2 − dz² is −0.09, with z along the axis of Vzz. These counts move charge from anions to cations, so they compare only between sites with like neighbours, and to about 0.03 electron. A positive imbalance makes Vzz more positive, but uneven p orbitals, which aren't counted, often outweigh it.", "The gradient at Pt is what is left of large parts that cancel.", "At Ba1, Ba2, Ba3, Sn1, Sn2 and Sn3, a coarser mesh of k-points may change the gradient by up to a quarter, or by 0.04 × 10²¹ V/m² where it is small.", "Where the asymmetry is near 1, Vzz's sign and axis say little."]}, "run_times": {"this_property": ["r²SCAN single point with electric field gradients (14 atoms, 432 k-points): 41 s on 16 vCPUs (Intel Xeon).", "r²SCAN single point with electric field gradients on a coarser k-mesh as a check (14 atoms, 200 k-points): 67 s on 4 vCPUs (Intel Xeon).", "r²SCAN single point (14 atoms, 200 k-points): 26 s on 16 vCPUs (AMD EPYC).", "Together these used 22 vCPU-minutes."]}}